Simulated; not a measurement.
{"formula": "Zr5TaSb2", "space_group": "I4/mcm", "property": "optical response and colour of a metal", "method": {"name": "r²SCAN", "program": "dft", "known_error": "In our tests on 21 metals, its reflectance near 633 nm missed the measured one by 4 percentage points in the median, but by 19 to 28 in copper, TiN and AuAl₂, and in an earlier test by 38 in VN."}, "notes": ["The spectrum is that of independent particles, without local fields or spin–orbit coupling. The free electrons' damping isn't calculated, but taken as 0.1 eV. The transitions between bands are smeared by 0.1 eV, and their lifetimes, which would smooth peaks and dips, are left out.", "A reflectance is a flat surface's at normal incidence, and the colour is that of its mirror reflection in daylight. They and ε are means over polarisations. The film is free-standing and has that mean ε, and the sunlight is AM1.5G. The sphere is far smaller than the wavelength, and a value for a range is a mean over photon energy.", "The lowest plasmon is taken as the first energy at which ε₁ rises through zero with an ε₂ under 2, or under 5 if that zero is sharp. The strongest peak of energy loss can lie far higher. Over 8 eV ε₁ often grazes zero, so the plasmon can be many eV wide, and another zero could have counted. Its energy hasn't been tested against measurement."], "structure": {"cell": {"a": 11.246, "c": 5.653}, "sites": [["Zr", "4b", 0, 0.5, 0.25], ["Zr", "16k", 0.0775, 0.214, 0], ["Ta", "4a", 0, 0, 0.25], ["Sb", "8h", 0.1613, 0.6613, 0]], "relaxed_in": "r²SCAN", "starting_structure": "a calculated one, made by putting other elements into a structure from the Materials Project or the Crystallography Open Database and relaxing it with the learned potential PET-OMat"}, "values": {"unscreened_plasma_energy_of_free_electrons_eV": 2.94, "least_unscreened_plasma_energy_over_polarisations_eV": 1.92, "polarisation_of_plasmon_and_onset": "along c", "lowest_plasmon_eV": 17.54, "interband_onset_eV": null, "reflectance_percent": {"450 nm": 47, "550 nm": 53, "633 nm": 55, "650 nm": 54}, "permittivity_at_633_nm": {"ε1": 0.79, "ε2": 22}, "interband_ε2": {"0.5 eV": 50, "0.75 eV": 45, "1 eV": 42, "1.25 eV": 32, "1.5 eV": 28, "2 eV": 21, "3 eV": 15, "5 eV": 11}, "colour_CIELAB": {"L*": 78, "a*": 0, "b*": 5, "C*": 5}, "sunlight_absorbed_by_an_opaque_piece_percent": 43, "daylight_through_a_10_nm_film_percent": 23, "width_of_hyperbolic_range_eV": 0.0, "absorption_of_a_small_sphere_in_water_um2_per_um3": {"400 to 700 nm": 15, "700 to 1350 nm": 4.7}, "mean_interband_ε2_from_800_to_2500_nm": 39}, "ground_state": {"method": "r²SCAN", "program": "dft", "energy_above_hull_meV_per_atom": 34, "magnetic_order": "none"}, "notes_on_the_results": {"notes": ["The free electrons' plasma energy is 2.94 eV (1.9 across c and 4.3 along c). The plasmon is given for light polarised along c, where the crystal conducts best. That polarisation's ε₁ first rises through zero at 1.56 eV, but with an ε₂ of 24 that is too damped to count as a plasmon. The lowest zero that is sharp, or has little loss, is the plasmon at 17.54 eV.", "For light polarised along c, the ε₂ of the transitions between bands is already over 1 at 0.3 eV, the lowest energy that is looked at, so no onset is given. A clear window, in which it stays under 1 just above the plasmon, is looked for only where the plasmon lies under 5 eV.", "At 633 nm, depending on the polarisation, it reflects 55% across c and 53% along c, a contrast of 3 points by the unrounded values.", "The absorption of a small sphere of it in water has no strong, clear peak between 0.5 and 5 eV, but rises to 45 μm² per μm³ by 5 eV. The sphere's plasmon needs ε₁ near −3.5 and a small ε₂.", "From 3.65 eV to 5.06 eV, ε₁ is negative for one polarisation and positive for another, and that is the widest of several such stretches. But to count as hyperbolic it has to be larger in size than ε₂ in both, and no such range is 0.05 eV wide. Within that stretch it comes nearest at 3.73 eV, where ε is 0.87 + 12i across c and −1.2 + 15i along c."]}, "run_times": {"this_property": ["r²SCAN single point with independent-particle optics (16 atoms, 160 k-points, 80-point k-mesh for the optics, 266 bands, k·p interpolation between the k-points): 3.5 min on 4 vCPUs (Intel Xeon)."]}}